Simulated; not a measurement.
{"formula": "NdMn2Si2", "space_group": "I4/mmm", "property": "Bader charges", "method": {"name": "r²SCAN, with Bader's analysis of the density", "program": "our DFT code", "known_error": "In our tests on ten compounds of lanthanides with 4f in the core, our DFT code's charge on the lanthanide was 0.03 to 0.08 e higher than VASP's, and no other element's differed by more."}, "notes": ["A Bader charge is not an oxidation state: in a salt it's usually smaller, and in an alloy it also counts how the atoms share the space.", "Our own script averages the atoms' charges, and gives any maximum of the density on a bond between two like atoms of a non-metal or metalloid to those atoms.", "Electrons between the atoms, as in an electride, count as an atom's unless the density has a maximum there.", "The remaining notes are on the crystal's structure and ground state.", "Nd is calculated as trivalent, with its 4f electrons held in the core, so their moment and levels are left out. Its PAW file is pslibrary's, regenerated with an added f projector that was set by agreement with VASP.", "r²SCAN can give a metal moments that are too large, or that the real one lacks, and can choose the wrong order.", "r²SCAN's large moments on Mn made several metals' volumes over 5% too large in our tests."], "structure": {"cell": {"a": 4.123, "c": 10.457}, "sites": [["Nd", "2a", 0, 0, 0], ["Mn", "4d", 0, 0.5, 0.25], ["Si", "4e", 0, 0, 0.3826]], "relaxed_in": "r²SCAN", "starting_structure": "a measured one from the Crystallography Open Database"}, "values": {"mean_charges_e": {"Nd": 1.52, "Mn": 0.33, "Si": -1.09}, "mean_basin_volumes_Å3": {"Nd": 19.4, "Mn": 13.9, "Si": 20.8}}, "ground_state": {"method": "r²SCAN", "program": "our DFT code", "energy_above_hull_meV_per_atom": 0, "magnetic_order_without_4f_moments": "antiferromagnetic"}, "run_times": {"this_property": ["Our DFT code, r²SCAN single point with Bader charges (5 atoms, 1,568 k-points, spin-polarised): 49 s on 4 vCPUs (AMD EPYC)."]}}